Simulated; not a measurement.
{"formula": "BaMgSiS4", "space_group": "P2_1/m", "property": "Bader charges", "method": {"name": "r²SCAN, with Bader's analysis of the density", "program": "our DFT code", "known_error": "In our tests on over 100 crystals, our DFT code's and VASP's mean charges of an element differed by 0.01 e in the median, and by about 0.3 e at most, in perchlorates, where our DFT code's match a calculation with all the electrons."}, "notes": ["Sites are numbered by element in the order of the structure's list, and are given only where an element's atoms differ by 0.05 e or more.", "A Bader charge is not an oxidation state: in a salt it's usually smaller, and in an alloy it also counts how the atoms share the space.", "Our own script averages the atoms' charges, and gives any maximum of the density on a bond between two like atoms of a non-metal or metalloid to those atoms.", "The remaining notes are on the crystal's structure and ground state.", "The gap in r²SCAN is typically 20 to 30% too narrow, by our tests."], "values": {"mean_charges_e": {"Ba": 1.55, "Mg": 1.7, "Si": 2.7, "S": -1.49}, "charges_of_unlike_sites_e": {"S1": -1.49, "S2": -1.45, "S3": -1.51}, "mean_basin_volumes_Å3": {"Ba": 27.1, "Mg": 6.4, "Si": 5.5, "S": 32.0}}, "structure": {"cell": {"a": 6.072, "b": 6.831, "c": 8.38, "beta": 106.27}, "sites": [["Ba", "2e", 0.2471, 0.25, 0.067], ["Mg", "2e", 0.1663, 0.25, 0.5163], ["Si", "2e", 0.7777, 0.25, 0.684], ["S", "2e", 0.5357, 0.25, 0.4515], ["S", "2e", 0.6594, 0.25, 0.8971], ["S", "4f", 0.0191, 0.0123, 0.7105]], "relaxed_in": "r²SCAN", "starting_structure": "a calculated one from the Alexandria database"}, "ground_state": {"method": "r²SCAN", "program": "our DFT code", "energy_above_hull_meV_per_atom": 78, "magnetic_order": "none"}, "run_times": {"this_property": ["Our DFT code, r²SCAN single point with Bader charges (14 atoms, 120 k-points): 27 s on 4 vCPUs (AMD EPYC)."]}}